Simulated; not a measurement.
{"formula": "Ca3ZnPu2N6", "space_group": "C2/m", "property": "magnetic ordering temperature, exchange couplings and magnons", "method": {"name": "r²SCAN fit to collinear orders' energies, with a classical Monte Carlo", "program": "The DFT code and UppASD 6.0.2", "known_error": "Our tests had too few crystals with such spins to give its error."}, "notes": ["These values belong to the calculated collinear order, which may well not be the real one, and another order would have others.", "The couplings are from the energies of collinear orders, with the relaxed crystal held. 16 runs were made, in cells of up to 24 atoms. The k-meshes have 30 to 60 points.", "The Curie–Weiss temperature is much rougher than an ordering temperature, and can have the wrong sign where couplings compete.", "With the same couplings, quantum spins S would have mean-field and Curie–Weiss temperatures (S + 1)/S times as large as these classical ones.", "The remaining notes are on the crystal's structure and ground state.", "A partly filled 5f shell has several states in r²SCAN, and a calculation can end in one that is up to 0.1 eV per atom above the lowest, with another gap and another ranking of the magnetic orders.", "r²SCAN puts the filled 5f levels of plutonium too high and the empty ones too low, so the real gap may be much wider than r²SCAN's.", "With spin–orbit coupling a gap in r²SCAN is usually too narrow, so it needn't be nearer the real one than the gap without.", "r²SCAN can choose the wrong magnetic order, or give one to a crystal that really has none."], "caution": "Some of these results are doubtful; see the notes after them.", "values": {"neel_temperature_K": null}, "structure": {"cell": {"a": 5.637, "b": 10.964, "c": 5.708, "beta": 100.72}, "sites": [["Ca", "2a", 0, 0, 0], ["Ca", "4g", 0, 0.346, 0], ["Zn", "2d", 0, 0.5, 0.5], ["Pu", "4h", 0, 0.1631, 0.5], ["N", "4i", 0.2675, 0, 0.7195], ["N", "8j", 0.2007, 0.1753, 0.261]], "relaxed_in": "r²SCAN", "starting_structure": "a calculated one from the Alexandria database"}, "ground_state": {"method": "r²SCAN", "program": "dft", "energy_above_hull_meV_per_atom": 14, "magnetic_order": "antiferromagnetic", "kind_of_order_is_decided_in_this_method": false}, "notes_on_the_results": {"notes": ["Because of the f moments of Pu, none of the figures below is given as a value.", "They are fitted to E = −Σ J e·e over pairs of unit vectors, so a positive J favours parallel spins. There are 7 couplings, out to 6.7 Å, which take in those of longer bonds. The fit misses the energies by 0.50 meV per spin, where those energies span 360 meV per spin. The spins are Pu 3.0 μB, by the orders' net moments. Spin–orbit coupling is left out, and the functional describes the f moments of Pu badly, so what follows may be far from the truth.", "The chief couplings in meV, each with the first atom's number of such neighbours and how their spins lie: Pu–Pu +87.3 (2 at 3.40 Å, parallel), −85.9 (1 at 3.58 Å, parallel), −45.6 (2 at 5.64 Å, parallel), +0.48 (2 at 5.71 Å, opposed), +45.4 (4 at 6.17 Å, parallel), −0.37 (2 at 6.17 Å, opposed), −41.3 (2 at 6.68 Å, parallel).", "All of one atom's couplings add up to: Pu +96.3 meV. In such a sum each counts as positive where it favours this order. In the model, parallel spins lie 0.22 meV per spin below this order, with the structure held.", "Cooled in UppASD, the model ends in a spiral or canted state, 42 meV per spin below this order. That gain is 46.5% of the cooled state's energy. In that state the Pu–Pu pairs at 5.64 Å that are parallel in this order have a mean cosine of −0.38, and the Pu–Pu pairs at 6.68 Å that are parallel in this order have a mean cosine of −0.26.", "In a classical Monte Carlo (UppASD) the cooled state orders at 157 K, against 696 K in mean field. That state isn't the collinear order that was calculated. In one direction its order has next to no stiffness, since its layers or chains are hardly coupled or since couplings cancel, and a lone layer or chain of such spins never quite orders. So the Monte Carlo's figure is only an estimate: the temperature at which the order spreads across the finite sample that was simulated, or across one of its layers. Whether and where the real crystal orders would depend on its anisotropy and on quantum fluctuations, which are left out. The Curie–Weiss temperature is +374 K for these classical spins.", "The remaining notes are on the crystal's structure and ground state.", "The ground state's moments on plutonium are the spins alone, without the orbital moments that spin–orbit coupling brings. The real moments on plutonium, and their order, may be quite different, or they may vanish.", "The magnetic order is undecided, since the lowest states are too close to rank with confidence.", "The gap depends on the order: in r²SCAN and on the same k-points, another state, with a net moment of 6.0 μB per formula unit, has a gap that is 0.15 eV narrower."]}, "run_times": {"this_property": ["r²SCAN single point, 8 runs (spin-polarised): from 62 s (12 atoms, 60 k-points) to 3.0 min (24 atoms, 30 k-points) on 4 vCPUs (Intel Xeon), summing to 17 min.", "r²SCAN single point, 8 runs (24 atoms, 32 k-points, spin-polarised): 25 s to 3.9 min each on 16 vCPUs (Intel Xeon), summing to 11 min.", "UppASD, classical Heisenberg Monte Carlo temperature scan with the model's ground state (4 spins and 30 couplings per cell, supercells of some thousands of spins): 71 s on 16 vCPUs (AMD EPYC).", "Together these used 4.3 vCPU-hours."]}}